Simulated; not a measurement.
{"formula": "C28H28Cl6Fe2N4O2S2", "space_group": "P-1", "property": "Bader charges", "method": {"name": "r²SCAN+rVV10, with Bader's analysis of the density", "program": "our DFT code", "known_error": "In our tests on over 100 crystals, our DFT code's and VASP's mean charges of an element differed by 0.01 e in the median, and by about 0.3 e at most, in perchlorates, where our DFT code's match a calculation with all the electrons."}, "notes": ["Sites are numbered by element in the order of the structure's list, and are given only where an element's atoms differ by 0.05 e or more.", "A Bader charge is not an oxidation state: in a salt it's usually smaller, and in an alloy it also counts how the atoms share the space.", "Our own script averages the atoms' charges, and gives any maximum of the density on a bond between two like atoms of a non-metal or metalloid to those atoms.", "The remaining notes are on the crystal's structure and ground state.", "In a crystal of molecules, the gap in r²SCAN+rVV10 was typically 35 to 45% narrower than by G₀W₀ in our tests."], "structure": {"cell": {"a": 9.541, "b": 9.809, "c": 10.598, "alpha": 94.07, "beta": 112.83, "gamma": 115.58}, "sites": [["N", "2i", 0.0951, 0.0444, 0.1947], ["N", "2i", 0.2194, 0.0652, 0.4352], ["H", "2i", -0.0025, 0.3774, 0.0854], ["H", "2i", 0.0602, 0.7226, 0.1672], ["H", "2i", 0.1295, 0.971, 0.9667], ["H", "2i", 0.1226, 0.1478, 0.9749], ["H", "2i", 0.1934, 0.0391, 0.5176], ["H", "2i", 0.2229, 0.1183, 0.2185], ["H", "2i", 0.203, 0.3988, 0.3551], ["H", "2i", 0.2036, 0.4857, 0.9567], ["H", "2i", 0.2387, 0.7342, 0.439], ["H", "2i", 0.2906, 0.8382, 0.0607], ["H", "2i", 0.3705, 0.7493, 0.6815], ["H", "2i", 0.3907, 0.0781, 0.7352], ["H", "2i", 0.4661, 0.4257, 0.8533], ["H", "2i", 0.4652, 0.4796, 0.6077], ["Fe", "2i", 0.3269, 0.6436, 0.2387], ["C", "2i", 0.0422, 0.02, 0.9512], ["C", "2i", 0.0706, 0.002, 0.3039], ["C", "2i", 0.1361, 0.417, 0.1319], ["C", "2i", 0.2, 0.7688, 0.2242], ["C", "2i", 0.2454, 0.4291, 0.2751], ["C", "2i", 0.2448, 0.4748, 0.0639], ["C", "2i", 0.2936, 0.7743, 0.368], ["C", "2i", 0.3105, 0.7076, 0.7497], ["C", "2i", 0.3213, 0.8306, 0.1684], ["C", "2i", 0.3914, 0.1395, 0.4587], ["C", "2i", 0.4206, 0.4937, 0.2947], ["C", "2i", 0.4205, 0.5222, 0.1646], ["C", "2i", 0.4758, 0.842, 0.4024], ["C", "2i", 0.4916, 0.8753, 0.2771], ["O", "2i", 0.4304, 0.1837, 0.3649], ["S", "2i", 0.1254, 0.1265, 0.7107], ["Cl", "2i", 0.1838, 0.4986, 0.6869], ["Cl", "2i", 0.1759, 0.7909, 0.7418], ["Cl", "2i", 0.4843, 0.7721, 0.9253]], "relaxed_in": "r²SCAN+rVV10", "starting_structure": "a measured one from the Crystallography Open Database"}, "values": {"mean_charges_e": {"N": -1.3, "H": 0.15, "Fe": 0.84, "C": 0.11, "O": -1.23, "S": -0.03, "Cl": -0.2}, "charges_of_unlike_sites_e": {"H1": 0.08, "H2": 0.09, "H3": 0.04, "H4": 0.07, "H5": 0.48, "H6": 0.51, "H7": 0.08, "H8": 0.08, "H9": 0.09, "H10": 0.08, "H11": 0.23, "H12": 0.11, "H13": 0.1, "H14": 0.08, "C1": 0.39, "C2": 0.77, "C3": -0.16, "C4": -0.14, "C5": -0.15, "C6": -0.16, "C7": -0.14, "C8": 0.34, "C9": -0.13, "C10": 1.46, "C11": -0.14, "C12": -0.14, "C13": -0.13, "C14": -0.16}, "mean_basin_volumes_Å3": {"N": 13.3, "H": 5.8, "Fe": 10.2, "C": 9.4, "O": 16.5, "S": 32.1, "Cl": 30.6}}, "ground_state": {"method": "r²SCAN+rVV10", "program": "our DFT code", "energy_above_hull_meV_per_atom": 320, "magnetic_order": "none"}, "notes_on_the_results": {"notes": ["The remaining notes are on the crystal's structure and ground state.", "Its volume ends 7% smaller than in the measured structure from which it began. The calculation leaves out thermal and zero-point expansion."]}, "run_times": {"this_property": ["Our DFT code, r²SCAN+rVV10 single point with Bader charges (72 atoms, 60 k-points): 87 s on 16 vCPUs (Intel Xeon)."]}}